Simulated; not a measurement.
{"formula": "RhInGe", "space_group": "P-62m", "property": "plasma frequency and Fermi velocity", "method": {"name": "r²SCAN", "program": "The DFT code and BoltzTraP2 26.3.1", "known_error": "In our tests on 28 metals, its plasma frequencies missed the measured ones by 13% in the median and were mostly too high, most of all in the magnets Fe and FeSn, at 1.7 and 2.6 times the measured."}, "notes": ["BoltzTraP2 interpolated the bands from 273 irreducible k-points. The sums over the Fermi surface are at 300 K, without spin–orbit coupling. The plasma frequency is Drude's, unscreened. All electrons are taken to have one mean free path λ, which isn't calculated. Correlations that make electrons heavier are left out."], "structure": {"cell": {"a": 6.999, "c": 3.659}, "sites": [["Rh", "1a", 0, 0, 0], ["Rh", "2d", "1/3", "2/3", 0.5], ["In", "3f", 0.3934, 0, 0], ["Ge", "3g", 0.7375, 0, 0.5]], "relaxed_in": "r²SCAN", "starting_structure": "a calculated one from the Alexandria database"}, "values": {"plasma_frequency_eV": 4.0, "rms_fermi_velocity_1e5_m_per_s": 5.23, "resistivity_times_mean_free_path_1e-16_ohm_m2": 16.9, "lowest_plasma_frequency_eV": 3.84, "highest_plasma_frequency_eV": 4.3, "resistivity_times_mean_free_path_along_best_axis_1e-16_ohm_m2": 13.0, "resistivity_times_mean_free_path_along_worst_axis_1e-16_ohm_m2": 20.0}, "ground_state": {"method": "r²SCAN", "program": "dft", "energy_above_hull_meV_per_atom": 129, "magnetic_order": "none"}, "notes_on_the_results": {"notes": ["The plasma frequency is 3.84 eV in the ab plane and 4.30 along c, with a root mean square of 4.00. On their own k-mesh, these sums have 0.39 states per eV and atom at the Fermi level.", "The resistivity times λ is 20.0 × 10⁻¹⁶ Ω m² in the ab plane and 13.0 along c, with a harmonic mean of 16.9."]}, "run_times": {"this_property": ["r²SCAN single point with band energies (9 atoms, 396 k-points, bands at 56 k-points): 27 s on 4 vCPUs (Intel Xeon).", "r²SCAN single point with band energies, 4 runs (9 atoms, 396 k-points): from 13 s (bands at 273 k-points) to 38 s (bands at 320 k-points) on 16 vCPUs, summing to 80 s.", "BoltzTraP2, band interpolation and Boltzmann transport, 3 runs (9 atoms, 5 bands): from 7 s (56 irreducible k-points) to 8 s (273 irreducible k-points) on 4 vCPUs (Intel Xeon), summing to 23 s.", "Together these used 25 vCPU-minutes."]}}